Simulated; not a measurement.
{"formula": "V2C", "space_group": "Pbcn", "property": "relaxed structure and ground state", "method": {"name": "LDA", "program": "dft", "in_general": "The crystal is relaxed with density functional theory in a plane-wave PAW code, using LDA, the local density approximation, with spin. DFT starts from a learned potential's guess (PET-MAD or PET-OMat) where that lies near the starting structure, and from the starting structure too where the guess goes far. A few collinear magnetic orders are tried wherever a moment survives, and the relaxation keeps the starting symmetry unless such an order lowers it. All this is at 0 K, for perfectly ordered crystals, without zero-point energy, spin–orbit coupling, a Hubbard U or long-range dispersion forces.", "caveats": ["Its PAW files were made for PBE, and in tests two programs' LDA formation energies typically differed by 0.01 eV per atom, and by 0.02 in oxides."]}, "structure": {"cell": {"a": 4.468, "b": 5.633, "c": 4.944}, "sites": [["V", "8d", 0.2449, 0.118, 0.0763], ["C", "4c", 0, 0.3732, 0.25]], "relaxed_in": "LDA", "starting_structure": "a measured one from the Crystallography Open Database", "before_relaxation": {"space_group": "Pbcn", "cell": {"a": 4.567, "b": 5.744, "c": 5.026}, "sites": [["V", "8d", 0.247, 0.132, 0.079], ["C", "4c", 0, 0.38, 0.25]]}}, "values": {"volume_Å3_per_atom": 10.37, "density_g_per_cm3": 6.08, "formation_energy_eV_per_atom": -0.543, "band_gap_eV": 0.0, "magnetic_order": "none"}, "measured": ["Measured at an unlisted temperature: a = 4.567 Å, b = 5.744 Å and c = 5.026 Å (Dopovidi Akademii Nauk Ukrains'koi RSR, Seriya A: Fiziko-Matematichni Ta Tekhnichni Nauki 41, 387, 1979; COD 1533881). The relaxed volume is 5.6% smaller. In the measured cell, the relaxed fractional coordinates put every atom within 0.09 Å of its measured place."], "notes_on_the_results": {"notes": ["Relaxed V₂C: space group Pbcn, 12 atoms in the primitive cell, 10.37 Å³ per atom, 6.08 g/cm³", "Neighbours: V has 3 C (2 at 1.98 and 1 at 2.00 Å) and 12 V at 2.67 to 2.89 Å. C has 6 V (4 at 1.98 and 2 at 2.00 Å) [CV₆ octahedron].", "Formation energy: −0.543 eV per atom, from bcc V (space group Im-3m) and graphite (space group P6_3/mmc).", "Magnetism: no moments. No lower state came from starting with parallel or opposed spins.", "Band gap (LDA): none, so it is a metal. The density of states at the Fermi level, averaged over about 0.1 eV, is 0.52 per eV per atom."]}, "run_times": {"this_calculation": ["LDA single point, 11 runs (12 atoms): from 6 s (72 k-points, spin-polarised) to 37 s (280 k-points, spin-polarised, light settings) on 4 vCPUs (AMD EPYC), summing to 3.2 min.", "LDA relaxation (12 atoms, 300 k-points, 6 steps): 8 s on 16 vCPUs (AMD EPYC).", "LDA single point with band energies (12 atoms, 360 k-points, bands at 315 k-points): 6 s on 16 vCPUs (AMD EPYC).", "Together these used 16 vCPU-minutes."]}}